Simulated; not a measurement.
{"formula": "NiPtGa", "space_group": "P6_3/mmc", "property": "Bader charges", "method": {"name": "r²SCAN, with Bader's analysis of the density", "program": "our DFT code", "known_error": "In our tests on over 100 crystals, our DFT code's and VASP's mean charges of an element differed by 0.01 e in the median, and by about 0.3 e at most, in perchlorates, where our DFT code's match a calculation with all the electrons."}, "notes": ["A Bader charge is not an oxidation state: in a salt it's usually smaller, and in an alloy it also counts how the atoms share the space.", "Our own script averages the atoms' charges, and gives any maximum of the density on a bond between two like atoms of a non-metal or metalloid to those atoms.", "Electrons between the atoms, as in an electride, count as an atom's unless the density has a maximum there.", "The values leave out spin–orbit coupling."], "caution": "The crystal's structure or ground state is in some doubt; see the notes after the results.", "structure": {"cell": {"a": 4.1, "c": 5.418}, "sites": [["Ni", "2c", "1/3", "2/3", 0.25], ["Pt", "2a", 0, 0, 0], ["Ga", "2d", "1/3", "2/3", 0.75]], "relaxed_in": "r²SCAN", "starting_structure": "a calculated one from the Alexandria database"}, "values": {"mean_charges_e": {"Ni": -0.01, "Pt": -0.69, "Ga": 0.69}, "mean_basin_volumes_Å3": {"Ni": 11.1, "Pt": 17.6, "Ga": 10.8}}, "ground_state": {"method": "r²SCAN", "program": "our DFT code", "energy_above_hull_meV_per_atom": 29, "magnetic_order": "none"}, "notes_on_the_results": {"notes": ["The remaining notes are on the crystal's structure and ground state.", "Another structure of this formula, one from OQMD in space group C2/m, lies 17 meV per atom below the crystal."]}, "run_times": {"this_property": ["Our DFT code, r²SCAN single point with Bader charges (6 atoms, 1,296 k-points): 33 s on 4 vCPUs (Intel Xeon)."]}}